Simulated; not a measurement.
{"formula": "KAuH2", "space_group": "Pnma", "property": "band gap", "method": {"name": "HSE06, without phonons or spin–orbit coupling, but for the values that name the coupling", "program": "dft", "known_error": "In our tests on 150 semiconductors to which it gave 1 to 4 eV, HSE06 missed the measured gap by 0.3 eV on average, and was up to about 1 eV too narrow in ionic ones."}, "notes": ["HSE06's band edges were sought on its k-mesh, at points where the ground state's bands lie at or near their edges, and where its own levels pointed to a narrower gap. So a place that symmetry doesn't fix is usually taken from those bands, and is only rough.", "The change that spin–orbit coupling makes to the gap is from HSE06 made self-consistent with it.", "In our tests on 16 gaps under 4 eV, HSE06 with the coupling was 0.2 eV narrower than measured on average, and it can be 1 eV narrower in an ionic crystal.", "Coordinates of k are in the reciprocal axes of the conventional cell."], "structure": {"cell": {"a": 12.367, "b": 4.555, "c": 5.536}, "sites": [["K", "4c", 0.1383, 0.25, 0.021], ["Au", "4c", 0.4101, 0.25, 0.986], ["H", "4c", 0.3536, 0.25, 0.2547], ["H", "4c", 0.4545, 0.25, 0.7082]], "relaxed_in": "r²SCAN", "starting_structure": "a calculated one from the Open Quantum Materials Database"}, "values": {"band_gap_eV": 3.04, "gap_type": "indirect", "valence_top_at": "Γ", "conduction_bottom_at": "near k = (0, 0.42, 0)", "least_direct_gap_eV": 3.43, "least_direct_gap_at": "near k = (0, 0.37, 0)", "band_gap_with_spin_orbit_eV": 2.92, "least_direct_gap_with_spin_orbit_eV": 3.27}, "ground_state": {"method": "r²SCAN", "program": "dft", "energy_above_hull_meV_per_atom": 22, "band_gap_eV": 2.6, "band_gap_with_spin_orbit_eV": 2.47, "magnetic_order": "none"}, "notes_on_the_results": {"notes": ["The remaining notes are on the crystal's structure and ground state.", "The crystal lies 22 meV per atom above another structure of this formula, one from our own calculations in space group I4/mcm."]}, "run_times": {"this_property": ["HSE06 single point with band energies, 2 runs (16 atoms, bands at 3 k-points): 9 s (40 k-points) and 24 s (18 k-points) on 16 vCPUs.", "HSE06+SOC single point with band energies (16 atoms, 18 k-points, bands at 3 k-points): 82 s on 16 vCPUs (Intel Xeon).", "Together these used 31 vCPU-minutes."]}}